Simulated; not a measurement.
{"material": "amorphous AlScO₃ on GaAs", "family": "amorphous insulators on silicon, germanium and other cubic channels", "design": {"channel": "GaAs", "host": "Al", "guest": "Sc", "share": 0.5, "nitrogen": 0}, "what": "one cell of amorphous AlScO₃", "formula": "Al23Sc23O69", "method": "Quenched from the melt with the learned potential PET-MAD, which also gave the vibrations, and relaxed with its cell in r²SCAN (our DFT code). The gap with vibrations is from one snapshot, so its difference from the gap at rest is noisy. A gap is at Γ. It passes over one filled level for every 20 anions, and up to as many empty ones that are spread over fewer than ten atoms. Our DFT code is version 0.2.0, and VASP is version 6.6.1, in our patched build r10. PET-MAD gives forces in two ways, as the gradient of its energy and by a quicker direct prediction, which needn't agree with it. This cell was quenched with the gradient, and the glasses in the method's own check against measurements with the direct forces. The optical permittivity is from r²SCAN in VASP.", "check_against_measurements": {"summary": "This method failed its check, against internal photoemission from one group on 12 channels and photoemission from seven groups on silicon. Between channels, a change in the insulator's conduction edge over the channel's valence edge was 0.68 eV off (root mean square), where 0.5 was allowed and predicting no change gives 0.70. A change of insulator was 0.69 eV off for electrons, against 0.64, and 0.87 for holes, against 0.92. Without silica, both were about twice as far off as predicting no change. Against internal photoemission, the conduction edges of insulators other than silica lay 0.5 eV too low on silicon, on average, and 0.5 eV too high on germanium. Barriers for holes were 0.7 eV too high on average, and Al₂O₃'s and HfO₂'s on silicon 0.9 to 2.3 eV too high. Nine of the alloy channels weren't compared, SiGe among them. The channel's gap, which the barrier for electrons subtracts, is unchecked, as are the density, the permittivity and the bonds.", "properties": {}}, "caveats": ["By our own rule, a cell is partly crystallised if its cations' strongest Bragg peak is over half a perfect crystal's. Glassy ones have 0.15 to 0.4 of it, and some lie between.", "The hybrid's gaps of these glasses can miss those of real films by about 2 eV either way. Silica's is 9.9 eV against a measured 8.9 (Afanas'ev and Stesmans, 2000)."], "quench_ps": 13.8, "partly_crystallised": false, "density_g_cm3": 3.339, "optical_permittivity_zz": 3.415, "gap_ev": {"r2scan": 4.293, "hse06": 5.447, "dielectric_dependent_pbe0": 6.612, "dielectric_dependent_pbe0_with_vibrations": 6.037}, "cations": {"Al": {"anions_around": 4.304, "median_bond_angstrom": 1.778}, "Sc": {"anions_around": 6.174, "median_bond_angstrom": 2.142}}, "largest_force_left_ev_angstrom": 0.034, "structure_from_learned_potential": {"lattice_angstrom": [[11.172, 0.0, 0.0], [0.0, 11.172, 0.0], [0.0, 0.0, 11.172]], "sites_fractional": [["O", 0.5575, 0.281, 0.6874], ["O", 0.9622, 0.4288, 0.8779], ["O", 0.9222, 0.2607, 0.7241], ["O", 0.8498, 0.1183, 0.0687], ["Al", 0.9094, 0.973, 0.0965], ["O", 0.1683, 0.072, 0.3523], ["O", 0.7269, 0.7635, 0.5967], ["Al", 0.6752, 0.1789, 0.7109], ["Sc", 0.6805, 0.4653, 0.0544], ["Al", 0.8006, 0.5518, 0.3166], ["O", 0.9364, 0.9196, 0.237], ["Al", 0.6144, 0.7047, 0.7072], ["Sc", 0.2901, 0.9402, 0.3618], ["O", 0.4436, 0.0244, 0.3116], ["Al", 0.4592, 0.6393, 0.9564], ["O", 0.9083, 0.8859, 0.465], ["Al", 0.9947, 0.4196, 0.696], ["Sc", 0.6841, 0.7911, 0.0095], ["Al", 0.3528, 0.0989, 0.9168], ["Al", 0.5973, 0.9802, 0.2847], ["O", 0.0628, 0.1542, 0.165], ["O", 0.1808, 0.318, 0.3905], ["O", 0.7221, 0.1883, 0.8617], ["O", 0.1407, 0.1119, 0.6734], ["Sc", 0.9873, 0.0307, 0.3711], ["Sc", 0.9129, 0.6806, 0.6117], ["O", 0.8356, 0.3445, 0.0747], ["O", 0.0046, 0.3616, 0.2277], ["O", 0.7689, 0.6981, 0.3613], ["O", 0.1904, 0.547, 0.3011], ["O", 0.3722, 0.7736, 0.9332], ["Al", 0.1718, 0.2141, 0.2688], ["O", 0.6532, 0.0229, 0.6945], ["Sc", 0.0302, 0.4668, 0.3769], ["Sc", 0.8809, 0.256, 0.907], ["O", 0.6147, 0.851, 0.192], ["Sc", 0.4254, 0.3521, 0.9763], ["Sc", 0.8628, 0.2695, 0.4811], ["O", 0.3369, 0.3799, 0.5625], ["O", 0.5292, 0.7505, 0.4187], ["O", 0.9563, 0.6954, 0.8285], ["O", 0.9457, 0.1068, 0.5329], ["O", 0.3436, 0.7806, 0.2333], ["O", 0.1938, 0.5906, 0.8615], ["Al", 0.2186, 0.5576, 0.0085], ["Sc", 0.3089, 0.4485, 0.3899], ["O", 0.0432, 0.9613, 0.013], ["O", 0.5268, 0.3556, 0.1377], ["O", 0.1418, 0.835, 0.8581], ["O", 0.5928, 0.3986, 0.9179], ["Sc", 0.9704, 0.4733, 0.0917], ["Sc", 0.5093, 0.716, 0.2333], ["Sc", 0.7914, 0.9951, 0.5652], ["Sc", 0.1688, 0.739, 0.5328], ["O", 0.5053, 0.8268, 0.7181], ["Sc", 0.945, 0.7654, 0.3353], ["O", 0.9025, 0.9999, 0.7433], ["O", 0.9334, 0.5877, 0.2342], ["O", 0.2605, 0.0256, 0.0222], ["O", 0.2858, 0.2417, 0.906], ["Al", 0.2692, 0.0261, 0.6421], ["Al", 0.1187, 0.099, 0.0288], ["O", 0.6286, 0.1035, 0.1914], ["Al", 0.9129, 0.2325, 0.1788], ["O", 0.1418, 0.4224, 0.0236], ["O", 0.0477, 0.7939, 0.6503], ["O", 0.5494, 0.6203, 0.8303], ["O", 0.6801, 0.4956, 0.2386], ["O", 0.1503, 0.3628, 0.7368], ["O", 0.084, 0.5681, 0.6654], ["O", 0.2653, 0.9065, 0.5372], ["O", 0.0202, 0.3634, 0.5417], ["O", 0.8068, 0.576, 0.9922], ["Al", 0.3595, 0.8236, 0.7799], ["Al", 0.6791, 0.7917, 0.4486], ["Al", 0.4649, 0.625, 0.4858], ["Sc", 0.2646, 0.5188, 0.6995], ["O", 0.4781, 0.1601, 0.9962], ["O", 0.5713, 0.6507, 0.0695], ["Al", 0.1154, 0.6987, 0.7727], ["Sc", 0.4675, 0.2512, 0.5381], ["O", 0.8433, 0.4377, 0.4121], ["Al", 0.1497, 0.3249, 0.8925], ["O", 0.3707, 0.5311, 0.0314], ["Al", 0.9858, 0.1191, 0.6858], ["O", 0.8511, 0.5231, 0.7001], ["O", 0.0552, 0.1998, 0.9256], ["O", 0.1652, 0.6831, 0.095], ["Al", 0.5497, 0.4212, 0.2775], ["Sc", 0.6541, 0.105, 0.0131], ["O", 0.3097, 0.6029, 0.506], ["Al", 0.8776, 0.5629, 0.853], ["O", 0.3412, 0.9923, 0.7855], ["O", 0.5529, 0.5838, 0.6081], ["Sc", 0.1877, 0.2687, 0.5745], ["O", 0.2711, 0.7209, 0.698], ["O", 0.2988, 0.243, 0.186], ["O", 0.8811, 0.1761, 0.3239], ["O", 0.3383, 0.1424, 0.5636], ["Sc", 0.2144, 0.8454, 0.0107], ["O", 0.7289, 0.1842, 0.5606], ["O", 0.1427, 0.7994, 0.346], ["O", 0.4663, 0.5414, 0.3406], ["Al", 0.2109, 0.6933, 0.2482], ["Sc", 0.4608, 0.1861, 0.2076], ["Al", 0.617, 0.9132, 0.7946], ["O", 0.4913, 0.3047, 0.3662], ["O", 0.0031, 0.6419, 0.4609], ["O", 0.676, 0.9483, 0.4203], ["Sc", 0.956, 0.875, 0.8588], ["O", 0.708, 0.785, 0.8223], ["O", 0.8392, 0.868, 0.0068], ["O", 0.6017, 0.9486, 0.9464], ["O", 0.3839, 0.4396, 0.8083], ["Sc", 0.5449, 0.4531, 0.7529]]}, "structure_after_r2scan": {"lattice_angstrom": [[11.148, 0.313, 0.058], [0.313, 10.997, -0.092], [0.058, -0.092, 11.201]], "sites_fractional": [["O", 0.5483, 0.2723, 0.6969], ["O", 0.9498, 0.4389, 0.8895], ["O", 0.9225, 0.2677, 0.7324], ["O", 0.8501, 0.1329, 0.0707], ["Al", 0.9002, 0.9802, 0.0977], ["O", 0.1683, 0.0838, 0.3583], ["O", 0.7291, 0.7521, 0.5902], ["Al", 0.6732, 0.1715, 0.7182], ["Sc", 0.6776, 0.4746, 0.0568], ["Al", 0.8013, 0.5545, 0.3113], ["O", 0.9271, 0.9209, 0.2343], ["Al", 0.6253, 0.6927, 0.7017], ["Sc", 0.2928, 0.9451, 0.3614], ["O", 0.4437, 0.0235, 0.3068], ["Al", 0.4585, 0.6272, 0.9474], ["O", 0.9121, 0.8916, 0.4615], ["Al", 0.9928, 0.4221, 0.7072], ["Sc", 0.6807, 0.7794, 0.0017], ["Al", 0.3616, 0.0866, 0.9216], ["Al", 0.5991, 0.9742, 0.2812], ["O", 0.0582, 0.1375, 0.1718], ["O", 0.1827, 0.3262, 0.3956], ["O", 0.725, 0.1785, 0.8657], ["O", 0.1421, 0.1146, 0.6728], ["Sc", 0.9921, 0.0346, 0.3641], ["Sc", 0.9135, 0.6756, 0.6076], ["O", 0.842, 0.3589, 0.0851], ["O", 0.0272, 0.3499, 0.2266], ["O", 0.7721, 0.7045, 0.3562], ["O", 0.1939, 0.5487, 0.2998], ["O", 0.369, 0.7642, 0.9234], ["Al", 0.1601, 0.2277, 0.2653], ["O", 0.6502, 0.0173, 0.6897], ["Sc", 0.0361, 0.4681, 0.3806], ["Sc", 0.8762, 0.2601, 0.9129], ["O", 0.616, 0.8409, 0.1892], ["Sc", 0.4363, 0.3454, 0.9734], ["Sc", 0.8622, 0.2779, 0.488], ["O", 0.3356, 0.3775, 0.5664], ["O", 0.5277, 0.7504, 0.421], ["O", 0.9597, 0.7021, 0.8508], ["O", 0.9501, 0.1121, 0.5292], ["O", 0.3436, 0.7807, 0.2369], ["O", 0.1934, 0.5953, 0.8642], ["Al", 0.2216, 0.5558, 0.0076], ["Sc", 0.3138, 0.4477, 0.392], ["O", 0.0333, 0.9562, 0.0129], ["O", 0.5306, 0.3537, 0.1389], ["O", 0.1361, 0.8454, 0.8492], ["O", 0.6018, 0.3966, 0.9195], ["Sc", 0.9819, 0.4705, 0.0904], ["Sc", 0.511, 0.7099, 0.2332], ["Sc", 0.7953, 0.0009, 0.5596], ["Sc", 0.167, 0.7475, 0.5326], ["O", 0.5068, 0.8144, 0.7083], ["Sc", 0.9448, 0.7678, 0.3317], ["O", 0.899, 0.0104, 0.7362], ["O", 0.9361, 0.5831, 0.2314], ["O", 0.2581, 0.0186, 0.0181], ["O", 0.3014, 0.2361, 0.8971], ["Al", 0.2741, 0.0256, 0.6433], ["Al", 0.1127, 0.0901, 0.0314], ["O", 0.633, 0.0932, 0.1876], ["Al", 0.9135, 0.2369, 0.1825], ["O", 0.1491, 0.4199, 0.0179], ["O", 0.0352, 0.7935, 0.6538], ["O", 0.5672, 0.617, 0.8311], ["O", 0.6765, 0.5006, 0.2421], ["O", 0.151, 0.3617, 0.7427], ["O", 0.0755, 0.5672, 0.6732], ["O", 0.2661, 0.9052, 0.5369], ["O", 0.0171, 0.3652, 0.5494], ["O", 0.7882, 0.6032, 0.9958], ["Al", 0.3608, 0.8162, 0.7732], ["Al", 0.6745, 0.7921, 0.4495], ["Al", 0.4652, 0.6254, 0.4869], ["Sc", 0.2637, 0.5161, 0.7015], ["O", 0.4813, 0.1525, 0.0047], ["O", 0.5627, 0.6454, 0.0659], ["Al", 0.1094, 0.7013, 0.7752], ["Sc", 0.4704, 0.2443, 0.5405], ["O", 0.849, 0.445, 0.4105], ["Al", 0.1603, 0.3139, 0.8926], ["O", 0.3735, 0.5249, 0.0306], ["Al", 0.9867, 0.1234, 0.6817], ["O", 0.8443, 0.5337, 0.709], ["O", 0.0586, 0.2016, 0.9325], ["O", 0.166, 0.6846, 0.097], ["Al", 0.5529, 0.4168, 0.2793], ["Sc", 0.6618, 0.0798, 0.0101], ["O", 0.3098, 0.605, 0.5051], ["Al", 0.868, 0.5802, 0.8606], ["O", 0.3443, 0.9859, 0.7839], ["O", 0.5573, 0.5736, 0.6045], ["Sc", 0.1887, 0.2682, 0.5724], ["O", 0.2657, 0.7184, 0.6958], ["O", 0.2936, 0.2413, 0.1866], ["O", 0.8785, 0.1876, 0.3272], ["O", 0.3434, 0.1366, 0.562], ["Sc", 0.2094, 0.839, 0.0009], ["O", 0.7304, 0.1901, 0.5696], ["O", 0.1394, 0.8074, 0.3461], ["O", 0.4661, 0.5417, 0.3414], ["Al", 0.2133, 0.6961, 0.2489], ["Sc", 0.4596, 0.1834, 0.2029], ["Al", 0.6105, 0.906, 0.7851], ["O", 0.4915, 0.304, 0.3682], ["O", 0.0108, 0.6432, 0.4585], ["O", 0.6726, 0.9492, 0.4203], ["Sc", 0.9473, 0.8847, 0.8546], ["O", 0.7166, 0.7815, 0.8133], ["O", 0.8057, 0.9081, 0.0004], ["O", 0.5754, 0.9381, 0.9345], ["O", 0.3932, 0.4533, 0.8101], ["Sc", 0.555, 0.4495, 0.7514]]}, "run_times": ["r²SCAN and HSE06 on the channel's crystal in our DFT code (8 atoms): 46 s on 16 vCPUs (Intel Xeon).", "melt and quench of the insulator on the channel with PET-MAD, 10 runs (245 atoms): 588 to 1,411 s each on 16 vCPUs (AMD EPYC, Intel Xeon).", "r²SCAN relaxation of the stack in our DFT code, 10 runs (245 atoms): 208 to 776 s each on 16 vCPUs (AMD EPYC, Intel Xeon).", "melt, quench and vibrations of the glass with PET-MAD, on its energy's gradient, 6 runs (115 atoms): 4,262 to 4,514 s each on 4 vCPUs (AMD EPYC).", "r²SCAN relaxation of the glass in our DFT code, 6 runs (115 atoms): 136 to 219 s each on 16 vCPUs (AMD EPYC, Intel Xeon).", "levels of the glass in our DFT code, once with HSE06 and twice with dielectric-dependent PBE0, 6 runs (115 atoms): 196 to 731 s each on 16 vCPUs (AMD EPYC, Intel Xeon)."]}